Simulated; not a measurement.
{"formula": "ZnSe", "space_group": "P6_3mc", "property": "effective masses", "method": {"name": "r²SCAN without spin–orbit coupling or phonons, as the bare bands' conductivity masses, averaged over each edge's carriers at 300 K", "program": "The DFT code and BoltzTraP2 26.3.1", "known_error": "In our tests against HSE06 with spin–orbit coupling, r²SCAN's mean masses were 8% off for the electrons of 12 semiconductors and 13% off for the holes of nine, which were mostly too light."}, "notes": ["A carrier's mass is the harmonic mean over directions.", "The distance to the next band is the least at one k-point, among the states within 0.1 eV of the edge.", "Spin–orbit coupling splits a degenerate valence top, and can make the holes' density-of-states mass lighter.", "The remaining notes are on the crystal's structure and ground state.", "A crystal with this formula and space group has been made, but this one began from another, predicted structure, and needn't have the same arrangement of atoms.", "The gap in r²SCAN is typically 20 to 30% too narrow, by our tests."], "structure": {"cell": {"a": 4.005, "c": 26.191}, "sites": [["Zn", "2a", 0, 0, 0], ["Zn", "2b", "1/3", "2/3", 0.1249], ["Zn", "2b", "1/3", "2/3", 0.3752], ["Zn", "2b", "1/3", "2/3", 0.75], ["Se", "2a", 0, 0, 0.0937], ["Se", "2b", "1/3", "2/3", 0.2185], ["Se", "2b", "1/3", "2/3", 0.4688], ["Se", "2b", "1/3", "2/3", 0.8439]], "relaxed_in": "r²SCAN", "starting_structure": "a guess, made by putting other elements into another crystal's structure, and relaxing or resizing it with learned potentials"}, "values": {"electron_mass_mₑ": 0.13, "electron_masses_by_direction_mₑ": {"in the ab plane": 0.14, "along c": 0.13}, "electron_density_of_states_mass_mₑ": 0.13, "effective_density_of_conduction_states_at_300_K_per_cm3": 1.2e+18, "conduction_bottom_at": "Γ", "distance_to_the_next_conduction_band_eV": 0.59, "hole_mass_mₑ": 1.0, "hole_masses_by_direction_mₑ": {"in the ab plane": 0.95, "along c": 1.2}, "hole_density_of_states_mass_mₑ": 1.7, "effective_density_of_valence_states_at_300_K_per_cm3": 5.4e+19, "valence_top_at": "Γ", "distance_to_the_next_valence_band_eV": 0.0}, "measured": ["Measured on ZnSe (zincblende, F-43m): electron mass 0.14 m_e (300 K).", "Measured on ZnSe (F-43m): electron mass 0.14 m_e (298 K).", "Measured on ZnSe (phase not stated): electron mass 0.16 m_e (4.2 K, photoluminescence).", "Measured on ZnSe (cubic, F-43m): electron mass 0.17 m_e.", "Measured on ZnSe (phase not stated): electron mass 0.17 m_e (300 K, zincblende and wurtzite not distinguished).", "Measured on ZnSe (F-43m): electron mass 0.13 m_e.", "Measured on ZnSe (F-43m): electron mass 0.16 m_e (zone-centre band edge, estimated for 0 K).", "Measured on ZnSe (zincblende, F-43m): hole mass 0.6 m_e (300 K).", "Measured on ZnSe (phase not stated): hole mass 0.6 m_e (300 K, zincblende and wurtzite not distinguished).", "Measured on ZnSe (F-43m): hole mass 0.6 m_e (density-of-states)."], "ground_state": {"method": "r²SCAN", "program": "dft", "energy_above_hull_meV_per_atom": 0, "magnetic_order": "none"}, "notes_on_the_results": {"notes": ["Two bands meet at the valence top, to within 5 meV."]}, "run_times": {"this_property": ["r²SCAN single point with band energies (16 atoms, 36 k-points, bands at 28 k-points): 29 s on 4 vCPUs (AMD EPYC).", "r²SCAN single point with band energies, 5 runs (16 atoms, 36 k-points): from 14 s (bands at 50 k-points) to 56 s (bands at 320 k-points) on 16 vCPUs (AMD EPYC), summing to 2.4 min.", "BoltzTraP2, band interpolation and Boltzmann transport (16 atoms, 13 bands, 185 irreducible k-points): 15 s on 4 vCPUs (Intel Xeon).", "Together these used 41 vCPU-minutes."]}}